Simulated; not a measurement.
{"formula": "Ba2TmCu3O6", "space_group": "P4/mmm", "property": "Bader charges", "method": {"name": "r²SCAN+U (U = 3 eV on Cu), with Bader's analysis of the density", "program": "our DFT code", "known_error": "In our tests on ten compounds of lanthanides with 4f in the core, our DFT code's charge on the lanthanide was 0.03 to 0.08 e higher than VASP's, and no other element's differed by more."}, "notes": ["Sites are numbered by element in the order of the structure's list, and are given only where an element's atoms differ by 0.05 e or more.", "A Bader charge is not an oxidation state: in a salt it's usually smaller, and in an alloy it also counts how the atoms share the space.", "Our own script averages the atoms' charges, and gives any maximum of the density on a bond between two like atoms of a non-metal or metalloid to those atoms.", "The remaining notes are on the crystal's structure and ground state.", "Tm is calculated as trivalent, with its 4f electrons held in the core, so their moment and levels are left out. Its PAW file is pslibrary's, regenerated with an added f projector that was set by agreement with VASP.", "Tm's empty 4f level may really lie below the conduction band, and narrow the gap.", "In our tests on ten oxides and oxychlorides of divalent Cu, the gap in r²SCAN with a U missed measured ones by 0.4 eV on average, and was from 1.0 too narrow to 0.4 too wide.", "r²SCAN+U can choose the wrong magnetic order, or give one to a crystal that really has none."], "structure": {"cell": {"a": 3.834, "c": 11.855}, "sites": [["Ba", "2g", 0, 0, 0.304], ["Tm", "1a", 0, 0, 0], ["Cu", "1d", 0.5, 0.5, 0.5], ["Cu", "2h", 0.5, 0.5, 0.1343], ["O", "2h", 0.5, 0.5, 0.3472], ["O", "4i", 0, 0.5, 0.1171]], "relaxed_in": "r²SCAN+U (U = 3 eV on Cu)", "starting_structure": "a calculated one from the Open Quantum Materials Database"}, "values": {"mean_charges_e": {"Ba": 1.53, "Tm": 2.22, "Cu": 0.86, "O": -1.31}, "charges_of_unlike_sites_e": {"Cu1": 0.38, "Cu2": 1.1}, "mean_basin_volumes_Å3": {"Ba": 23.6, "Tm": 11.7, "Cu": 13.6, "O": 12.4}}, "ground_state": {"method": "r²SCAN+U", "program": "our DFT code", "energy_above_hull_meV_per_atom": 0, "magnetic_order_without_4f_moments": "antiferromagnetic"}, "run_times": {"this_property": ["Our DFT code, r²SCAN+U single point with Bader charges (24 atoms, 100 k-points, spin-polarised): 28 s on 16 vCPUs (AMD EPYC)."]}}